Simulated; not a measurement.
{"reaction": "B(SiH3)Cl2 → B(SiH3)Cl + Cl", "what": "Loss of Cl from dichloro(silyl)borane as a radical, in the gas", "ligands": {"SiH3": "silyl"}, "about": "Each species is calculated as one uncharged molecule in vacuum, in its lowest form found, whatever its form in a real solid, liquid or vapour. Molecules are chosen to fill series, and some have never been made.", "series": ["Loss of Cl from M(SiH3)Cl2 as a radical, in the gas", "Loss of X from B(SiH3)X2 as a radical, in the gas", "Loss of Cl from BCl2Z as a radical, in the gas"], "method": {"program": "The DFT code, in Gaussian basis sets, with all electrons and scalar relativity (X2C).", "structures": "Shapes, conformers and spins were searched with the learned potential OrbMol-v2. The lowest few of each spin were then relaxed in PBE0-D3(BJ), which also gave the harmonic vibrations. That used x2c-TZVPPall on C and H, and the energies' basis on other atoms.", "energies": "Single points on those structures, each with a search for lower electronic states, in x2c-TZVPPall (quadruple zeta from K on) with added diffuse functions, and with no counterpoise correction. Open shells are unrestricted, and so is a singlet where that lowers it. Each species has the spin that is lowest in ωB97M-V, which is the main method. ωB97M(2) is a double hybrid.", "CCSD(T)": "On restricted Hartree–Fock orbitals, in x2c-TZVPPall, plus MP2's change on going to x2c-QZVPPall with added diffuse functions. Hf to Hg instead have cc-pwCVTZ-PP and cc-pwCVQZ-PP, with core potentials. The valence is correlated, with any shells just under it, and the rest is frozen. It isn't extrapolated to a complete basis.", "thermal_terms": "An ideal gas at 1 bar, of rigid rotors with PBE0-D3(BJ)'s unscaled harmonic vibrations. The entropy of modes under about 100 cm⁻¹ is damped by Grimme's formula. Only one conformer counts, so entropies and free energies of floppy molecules are rough. All the methods share these terms, and the spin–orbit shift.", "charges_and_bond_orders": "Intrinsic charges and spin populations come from the DFT code's own form of intrinsic atomic orbitals, and bond orders are Wiberg–Mayer indices in similar orbitals.", "spin_orbit_coupling": "Only degenerate radicals' first-order lowering is counted, from their PBE0 orbitals, or for a free atom from the DFT code's built-in PBE atom."}, "check_against_measurements": "This reaction counts as unchecked, as the check had too few cases like it. On 36 measured main-group bond enthalpies (nearly all to H, halogens or alkyls, and none of them to Ga or In), ωB97M-V is off by a mean of 10 kJ/mol (3.1%), and passes the marks that were set beforehand.", "check_of_the_search": "Of 139 random reactions that were searched again, with 2.5 times the effort and other random starts, 0 of 263 species and 2 of 32 saddles came out over 4 kJ/mol lower. The largest fall in a barrier was 41 kJ/mol (13%). The reaction enthalpies moved by a mean of 0.1 kJ/mol (0.04%). That leaves out 1 whose repeat hadn't ended.", "products_less_reactants": {"enthalpy_at_298_K_kJ_per_mol": {"ωB97M-V": 499.0, "PBE0-D3(BJ)": 487.4, "r²SCAN-D4": 481.5, "ωB97M(2)": 495.5, "CCSD(T)": 486.2}, "agreement": "The 5 values agree on its sign. They span 18 kJ/mol, or 4% of ωB97M-V's.", "its_parts_kJ_per_mol": {"ωB97M-V electronic energy": 507.4, "spin–orbit shift": -3.7, "PBE0-D3(BJ) zero-point energy": -7.9, "heating to 298 K": 3.2}, "PBE0-D3(BJ)_entropy_at_298_K_J_per_mol_K": 134, "ωB97M-V_Gibbs_energy_at_1_bar_kJ_per_mol": {"298 K": 459, "500 K": 432, "700 K": 404}, "D3(BJ)_dispersion's_part_of_PBE0's_value_kJ_per_mol": 5.6}, "the_broken_bond_in_PBE0-D3(BJ)": {"ligand": "Cl", "distances_Å": {"B–Cl": 1.744}, "bond_order": 1.26, "relaxed_force_constant_N_per_m": 341, "ligand's_intrinsic_charge_e": -0.04, "ligand's_Bader_charge_e": -0.7, "electronic_energy_to_part_the_unrelaxed_fragments_kJ_per_mol": 500, "their_relaxation_afterwards_kJ_per_mol": {"the rest": -5, "the ligand": 0}}, "ceilings_on_the_rate": {"method": "A rough ceiling, as no path was searched: the equilibrium constant, times the rate at which the two products would rejoin if every collision of hard spheres 5 Å across did so, and at most kT/h. A barrier to rejoining, a change of spin or the need to line up makes the real rate lower, perhaps by powers of ten. It's the forward rate alone, in the high-pressure limit, so a small molecule at a reactor's pressure can be far slower, and a surface far faster. The rates aren't checked against measurements, and an error of 10 kJ/mol changes one 8-fold at 300 °C. The methods share their entropies, whose error can be tenfold too, and isn't in the spread.", "200 °C": {"log10_of_the_rate_per_s": {"ωB97M-V": -38.2, "PBE0-D3(BJ)": -36.9, "r²SCAN-D4": -36.2, "ωB97M(2)": -37.8, "CCSD(T)": -36.7}, "spread_across_methods_in_powers_of_ten": 1.9, "in_ωB97M-V": {"set_by": "the products' parting", "ΔH_kJ_per_mol": 500, "log10_of_the_prefactor_of_exp(−ΔH/RT)_per_s": 17.0}}, "300 °C": {"log10_of_the_rate_per_s": {"ωB97M-V": -28.6, "PBE0-D3(BJ)": -27.5, "r²SCAN-D4": -27.0, "ωB97M(2)": -28.2, "CCSD(T)": -27.4}, "spread_across_methods_in_powers_of_ten": 1.6, "in_ωB97M-V": {"set_by": "the products' parting", "ΔH_kJ_per_mol": 500, "log10_of_the_prefactor_of_exp(−ΔH/RT)_per_s": 17.0}}, "400 °C": {"log10_of_the_rate_per_s": {"ωB97M-V": -21.8, "PBE0-D3(BJ)": -20.9, "r²SCAN-D4": -20.5, "ωB97M(2)": -21.6, "CCSD(T)": -20.8}, "spread_across_methods_in_powers_of_ten": 1.4, "in_ωB97M-V": {"set_by": "the products' parting", "ΔH_kJ_per_mol": 500, "log10_of_the_prefactor_of_exp(−ΔH/RT)_per_s": 17.0}}}, "species": [{"species": "B(SiH3)Cl2", "name": "dichloro(silyl)borane", "formula": "H3BCl2Si", "spin": "singlet", "starts_relaxed": {"by the learned potential": 24, "by DFT, until clearly higher": 3}, "in_PBE0-D3(BJ)": {"bonds_to_the_centre": [{"ligand": "SiH3", "count": 1, "distances_Å": {"B–Si": 2.019}, "bond_order": 0.97, "relaxed_force_constant_N_per_m": 214, "ligand's_intrinsic_charge_e": 0.13}, {"ligand": "Cl", "count": 2, "distances_Å": {"B–Cl": 1.744}, "bond_order": 1.26, "relaxed_force_constant_N_per_m": 341, "ligand's_intrinsic_charge_e": -0.04}], "angles_degrees": {"Cl–B–Cl": [118], "Cl–B–Si": [120, 121]}, "centre's_charge_e": {"intrinsic": -0.05, "Bader": 0.8}, "dipole_moment_D": 0.44, "highest_filled_level_eV": -8.38, "orbital_gap_eV": 6.13, "zero_point_energy_kJ_per_mol": 80.9, "entropy_at_298_K_J_per_mol_K": 337, "strongest_harmonic_infrared_bands_[cm⁻¹,km/mol]": [[856, 277], [950, 237], [2206, 48], [2223, 67], [2232, 85]], "atoms_Å": "B 0.000 0.000 0.000; Si 0.784 -0.738 -1.708; H -0.289 -1.279 -2.582; H 1.451 0.387 -2.418; H 1.789 -1.794 -1.429; Cl -1.540 0.818 -0.021; Cl 0.857 -0.119 1.514"}}, {"species": "B(SiH3)Cl", "name": "chloro(silyl)boron", "formula": "H3BClSi", "spin": "doublet", "⟨S²⟩_in_ωB97M-V": 0.753, "starts_relaxed": {"by the learned potential": 24, "by DFT, until clearly higher": 3}, "in_PBE0-D3(BJ)": {"bonds_to_the_centre": [{"ligand": "SiH3", "count": 1, "distances_Å": {"B–Si": 1.996}, "bond_order": 1.03, "relaxed_force_constant_N_per_m": 199, "ligand's_intrinsic_charge_e": 0.13}, {"ligand": "Cl", "count": 1, "distances_Å": {"B–Cl": 1.706}, "bond_order": 1.47, "relaxed_force_constant_N_per_m": 389, "ligand's_intrinsic_charge_e": 0.03}], "angles_degrees": {"Cl–B–Si": [134]}, "centre's_charge_e": {"intrinsic": -0.16, "Bader": 0.13}, "centre's_intrinsic_spin_population": 0.88, "dipole_moment_D": 0.45, "highest_filled_level_eV": -5.7, "orbital_gap_eV": 3.26, "zero_point_energy_kJ_per_mol": 73.0, "entropy_at_298_K_J_per_mol_K": 306, "strongest_harmonic_infrared_bands_[cm⁻¹,km/mol]": [[874, 238], [920, 52], [1011, 76], [2186, 92], [2216, 118]], "atoms_Å": "B 0.000 0.000 0.000; Si 0.808 1.660 0.757; H 2.180 1.517 1.323; H 0.839 2.665 -0.339; H -0.107 2.145 1.824; Cl 0.551 -1.607 -0.162"}}, {"species": "Cl", "name": "chlorine atom", "formula": "Cl", "smiles": "[Cl]", "spin": "doublet", "⟨S²⟩_in_ωB97M-V": 0.752}], "run_times": ["search over shapes, conformers and spins, with the learned potential OrbMol-v2, 2 runs (6 to 7 atoms): 24 s each on 4 vCPUs (AMD EPYC).", "PBE0-D3(BJ) relaxations and vibrations, in the DFT code, 3 runs (1 to 7 atoms): 5 to 121 s each on 4 vCPUs (AMD EPYC, Intel Xeon).", "single points in four functionals, with PBE0's charges and bond orders, in the DFT code, 3 runs (1 to 7 atoms): 7 to 41 s each on 4 vCPUs (AMD EPYC, Intel Xeon).", "CCSD(T) in a triple-zeta basis, and MP2 in a quadruple-zeta one, in the DFT code, 2 runs (6 to 7 atoms): 20 to 28 s each on 8 vCPUs (AMD EPYC).", "CCSD(T) in a triple-zeta basis, and MP2 in a quadruple-zeta one, in the DFT code (1 atoms): 4 s on 4 vCPUs (AMD EPYC).", "PBE0-D3(BJ) single points of the two unrelaxed fragments, in the DFT code (6 atoms): 7 s on 4 vCPUs (AMD EPYC)."]}